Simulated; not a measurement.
{"formula": "La3AuIn3", "space_group": "C2/m", "property": "relaxed structure and formation energy", "method": {"name": "r²SCAN", "program": "our DFT code", "known_error": "On alloys and other crystals with few anions or none in our tests, it missed measured formation enthalpies by 0.05 eV per atom and volumes by 1.5% on average. Its competing phases and elements may have used any of our builds. Put on one zero, their energies agreed within 0.13 meV per atom in nine of ten, but about one magnetic run in fifty ended in another state."}, "notes": ["A learned potential took the relaxation's first steps, and DFT finished it. No distortion of lower symmetry was looked for, except any that an order of spins or orbitals brings, so the crystal may be unstable against one.", "The values with spin–orbit coupling rest on a further run, with no atom moved. All the others leave it out. In our tests on six compounds, our DFT code and VASP differed by 0.01 eV per atom on average in the coupling's effect on the formation energy.", "The hull is built from a list of measured and predicted phases of these elements, in the same method. Most of those were relaxed by a learned potential and then loosely by DFT, which in a few left the potential's cell as it was.", "In our tests the cohesive energies of 22 transition metals missed by 0.4 eV per atom on average, and a compound carries its elements' errors in proportion.", "The states at the Fermi level are averaged over about 0.1 eV.", "A label such as La1 counts that element's sites, in the structure's order.", "The formation energy is relative to double hcp La, fcc Au and tetragonal In.", "Our list of phases has no other structure of this formula, so none was compared."], "values": {"formation_energy_eV_per_atom": -0.71, "energy_above_hull_meV_per_atom": 45, "cohesive_energy_eV_per_atom": 3.91, "band_gap_eV": 0.0, "states_at_fermi_level_per_eV_per_atom": 0.61, "unenhanced_sommerfeld_coefficient_mJ_per_K2_per_mol_of_atoms": 1.45, "density_g_per_cm3": 7.59, "volume_Å3_per_atom": 29.95, "magnetic_order": "none", "formation_energy_with_spin_orbit_eV_per_atom": -0.723, "band_gap_with_spin_orbit_eV": 0.0, "states_at_fermi_level_with_spin_orbit_per_eV_per_atom": 0.61, "dimensions_of_bonding": 3, "is_polar": false, "nearest_neighbours_Å": {"Au–In": 2.81, "In–In": 2.93, "La–In": 3.32}, "neighbours": {"La1": "6 In at 3.37 to 3.44 Å, 2 Au at 3.37 Å and 2 La at 3.82 and 3.89 Å", "La2": "7 In at 3.32 to 3.46 Å and 2 La at 3.89 and 3.95 Å", "La3": "7 In at 3.34 to 3.66 Å, 4 Au (2 at 3.39, 1 at 3.41 and 1 at 3.61 Å) and 1 La at 3.82 Å", "Au": "4 In (2 at 2.81, 1 at 2.88 and 1 at 3.15 Å) and 6 La at 3.37 to 3.61 Å", "In1": "3 Au (2 at 2.81 and 1 at 3.15 Å), 1 In at 2.98 Å and 6 La at 3.34 to 3.66 Å", "In2": "1 Au at 2.88 Å, 1 In at 2.97 Å (Au–In–In 105°) and 7 La at 3.37 to 3.42 Å", "In3": "2 In at 2.93 and 2.97 Å (104° apart) and 7 La at 3.32 to 3.46 Å"}, "lowest_mixture_of_other_formulas": [{"formula": "La11Au4In9", "space_group": "Cmmm", "share_of_atoms": 0.612, "formation_energy_eV_per_atom": -0.762, "structure_is_from": "Alexandria"}, {"formula": "La3In5", "space_group": "Cmcm", "share_of_atoms": 0.286, "formation_energy_eV_per_atom": -0.686, "structure_is_by_analogy": true}, {"formula": "La2Au2In", "space_group": "P4/mbm", "share_of_atoms": 0.102, "formation_energy_eV_per_atom": -0.899, "structure_is_by_analogy": true}], "energy_above_that_mixture_meV_per_atom": 45}, "structure": {"cell": {"a": 11.597, "b": 4.816, "c": 16.209, "beta": 112.1}, "sites": [["La", "4i", 0.0039, 0, 0.264], ["La", "4i", 0.178, 0, 0.5778], ["La", "4i", 0.3416, 0, 0.8854], ["Au", "4i", 0.3643, 0, 0.114], ["In", "4i", 0.0977, 0, 0.9611], ["In", "4i", 0.296, 0, 0.2677], ["In", "4i", 0.4638, 0, 0.5774]], "relaxed_in": "r²SCAN", "before_relaxation": {"source": "a guess, made by putting other elements into a known structure and scaling its cell", "space_group": "C2/m", "cell": {"a": 11.631, "b": 4.896, "c": 15.818, "beta": 110.32}, "sites": [["La", "4i", 0.0122, 0, 0.2713], ["La", "4i", 0.1809, 0, 0.5698], ["La", "4i", 0.3362, 0, 0.8805], ["Au", "4i", 0.3558, 0, 0.1061], ["In", "4i", 0.0834, 0, 0.9582], ["In", "4i", 0.3044, 0, 0.2764], ["In", "4i", 0.476, 0, 0.5788]]}}, "notes_on_the_results": {"notes": ["No lower state came from starting with parallel or opposed spins."]}, "run_times": {"relaxation_and_ground_state": ["The learned potential PET-MAD, first guess at the structure, which DFT may not use (14 atoms): 14 s on 4 vCPUs (AMD EPYC).", "Our DFT code, r²SCAN single point (14 atoms, 25 k-points, spin-polarised): 73 s on 4 vCPUs (Intel Xeon).", "Our DFT code, r²SCAN single point, 12 runs: from 12 s (14 atoms, 108 k-points, light settings) to 67 s (28 atoms, 60 k-points, spin-polarised, light settings) on 16 vCPUs, summing to 5.8 min.", "Our DFT code, r²SCAN relaxation (14 atoms, 120 k-points, 6 steps): 40 s on 16 vCPUs (Intel Xeon).", "Our DFT code, r²SCAN single point with band energies (14 atoms, 120 k-points, bands at 168 k-points): 36 s on 16 vCPUs (Intel Xeon).", "Our DFT code, r²SCAN single point with density of states (14 atoms, 54 k-points, 432-point k-mesh for the density of states): 42 s on 16 vCPUs (Intel Xeon).", "Our DFT code, r²SCAN+SOC single point with density of states (14 atoms, 54 k-points, 432-point k-mesh for the density of states): 54 s on 16 vCPUs (AMD EPYC).", "Together these used 2.4 vCPU-hours."]}}